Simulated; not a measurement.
{"formula": "Mn3TiP6Te2O24", "space_group": "R3", "property": "band gap and magnetic moments under pressure", "method": {"name": "r²SCAN+U (U = 1.7 eV on Mn and 1.4 eV on Ti), from cells of slightly less and more volume with the shape and atoms relaxed, at 0 K", "program": "dft", "known_error": "In our tests of r²SCAN on nine mostly stiff crystals without moments, the gap's dE/d ln V was on average 1.0 eV from the measured one and its dE/dP 7 meV per GPa, though a soft crystal's error per GPa can be many times that, and those tests say nothing of a magnet's slopes."}, "notes": ["The slopes leave out spin–orbit coupling, which can change them.", "The remaining notes are on the crystal's structure and ground state.", "In our tests on oxides of divalent Mn or Ni, the gap in r²SCAN with a U was mostly too narrow, by up to 1.8 eV.", "With spin–orbit coupling a gap in r²SCAN+U is usually too narrow, so it needn't be nearer the real one than the gap without.", "r²SCAN+U can choose the wrong magnetic order, or give one to a crystal that really has none."], "caution": "Some of these results are doubtful; see the notes after them.", "structure": {"cell": {"a": 8.795, "c": 21.819}, "sites": [["Mn", "3a", 0, 0, 0], ["Mn", "3a", 0, 0, 0.1808], ["Mn", "3a", 0, 0, 0.4913], ["Ti", "3a", 0, 0, 0.6821], ["P", "9b", 0.0264, 0.6681, 0.7417], ["P", "9b", 0.0396, 0.3716, 0.2451], ["Te", "3a", 0, 0, 0.3471], ["Te", "3a", 0, 0, 0.8566], ["O", "9b", 0.0089, 0.8393, 0.4091], ["O", "9b", 0.0266, 0.7935, 0.0169], ["O", "9b", 0.0126, 0.1894, 0.2552], ["O", "9b", 0.0218, 0.1958, 0.6322], ["O", "9b", 0.1194, 0.676, 0.8003], ["O", "9b", 0.1085, 0.4511, 0.1837], ["O", "9b", 0.1633, 0.6697, 0.4047], ["O", "9b", 0.1743, 0.4919, 0.5795]], "relaxed_in": "r²SCAN+U (U = 1.7 eV on Mn and 1.4 eV on Ti)", "starting_structure": "a calculated one from the Materials Project"}, "values": {"gap_slope_with_pressure_meV_per_GPa": null, "gap_slope_with_log_volume_eV": null, "least_direct_gap_slope_with_log_volume_eV": null, "log_moment_slope_with_log_volume": 0.02, "hydrostatic_bulk_modulus_GPa": 60.2}, "ground_state": {"method": "r²SCAN+U", "program": "dft", "energy_above_hull_meV_per_atom": 103, "band_gap_eV": 1.9, "band_gap_with_spin_orbit_eV": 1.73, "magnetic_order": "ferrimagnetic", "kind_of_order_is_decided_in_this_method": false}, "notes_on_the_results": {"notes": ["With 2% less and more volume (steps of 0.02 in ln V), and the shape and atoms relaxed, in the same magnetic order, the pressure changes by +1.32 and −1.09 GPa, which is a bulk modulus of 60.2 GPa. Each 1% of volume changes a by 0.14% and c by 0.73%.", "The r²SCAN+U gap changes by −54 meV when squeezed and by +80 meV when stretched. Those make no single slope. The squeezed side alone gives a dE/d ln V of 2.72 eV and the stretched side 4.02, and neither counts as a result.", "The least direct gap changes by −57 meV when squeezed and by +77 meV when stretched. Those make no single slope. The squeezed side alone gives a dE/d ln V of 2.86 eV and the stretched side 3.87, and neither counts as a result.", "The integral of the spin density's size, which is 0.42 μB per atom, changes by −0.04% when squeezed and by +0.03% when stretched, so d ln m/d ln V is 0.02. The net moment doesn't change.", "Its elastic constants didn't settle whether the structure is mechanically stable, and these results are for it with its symmetry kept.", "The remaining notes are on the crystal's structure and ground state.", "The magnetic order is undecided, since the lowest states are too close to rank with confidence.", "The gap depends on the order: in r²SCAN+U and on the same k-points, another state, with opposed spins and no net moment, has a gap that is 0.09 eV narrower.", "The ground state's band edges weren't searched for again with spin–orbit coupling, so its gap with that may be too wide."]}, "run_times": {"this_property": ["r²SCAN+U relaxation in a fixed cell, 7 runs (36 atoms, 98 k-points, spin-polarised): from 74 s (6 steps) to 2.0 min (9 steps) on 16 vCPUs (AMD EPYC), summing to 11 min.", "r²SCAN+U single point with band energies, 3 runs (36 atoms, 98 k-points, bands at 32 k-points, spin-polarised): 36 to 51 s each on 16 vCPUs (AMD EPYC), summing to 2.2 min.", "Together these used 3.6 vCPU-hours."]}}